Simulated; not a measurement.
{"formula": "Cs2MnS2", "space_group": "Ibam", "property": "infrared spectrum", "method": {"name": "r²SCAN+rVV10, from the harmonic vibrations at Γ and the Born charges, with those charges from Berry phases, and with the electronic permittivity in HSE06", "program": "dft", "known_error": "In our tests of r²SCAN on 200 measured infrared and Raman lines of 41 crystals, half of the frequencies were within 1.6% and nine in ten within 7%, soft ones worst, but no intensity was compared with a measurement; none of those tests was on a magnet."}, "notes": ["In our tests HSE06's electronic permittivity was 5% below the measured one in MnO, and 7 to 25% below PBEsol+U's in four oxides.", "By symmetry, the optical modes are 4Ag + 5B1g + 3B2g + 3B3g, seen in Raman spectra alone; 2B1u + 4B2u + 4B3u, seen in infrared spectra alone; and 2Au, seen in neither.", "Only a few kinds of bond are examined in naming a mode's motion, so it may also stretch others.", "The lines are at their harmonic, transverse frequencies. Stability away from Γ wasn't calculated. Intensities are areas, averaged over directions and for a mole of the formula as it's written. A relative one has the largest as 100, and is null where symmetry forbids the line. Brackets give the direction of the field that is absorbed. Only the main shares of the kinetic energy are given.", "The remaining notes are on the crystal's structure and ground state.", "Without a U, the gap in r²SCAN+rVV10 of a compound with moments on an open d shell can be several times too narrow.", "r²SCAN+rVV10 can choose the wrong magnetic order, or give one to a crystal that really has none."], "structure": {"cell": {"a": 7.318, "b": 13.806, "c": 6.317}, "sites": [["Cs", "8j", 0.1588, 0.3492, 0], ["Mn", "4a", 0, 0, 0.25], ["S", "8j", 0.1763, 0.0945, 0]], "relaxed_in": "r²SCAN+rVV10", "starting_structure": "a calculated one from the Materials Project"}, "values": {"infrared_active_lines": 10, "strongest_line_cm-1": 253, "its_intensity_km_per_mol": 409, "total_intensity_km_per_mol": 993, "highest_polar_longitudinal_frequency_cm-1": 311, "lines": [{"frequency_cm-1": 46, "symmetry": "B3u (∥ a)", "relative_intensity": 0, "raman_active": false, "kinetic_energy": "Cs 91%"}, {"frequency_cm-1": 50, "symmetry": "B1g", "relative_intensity": null, "raman_active": true, "kinetic_energy": "Cs 99%"}, {"frequency_cm-1": 54, "symmetry": "B3g", "relative_intensity": null, "raman_active": true, "kinetic_energy": "Cs 99%"}, {"frequency_cm-1": 58, "symmetry": "Ag", "relative_intensity": null, "raman_active": true, "kinetic_energy": "Cs 99%"}, {"frequency_cm-1": 60, "symmetry": "B2u (∥ b)", "relative_intensity": 1, "raman_active": false, "kinetic_energy": "Cs 90%"}, {"frequency_cm-1": 62, "symmetry": "B1g", "relative_intensity": null, "raman_active": true, "kinetic_energy": "Cs 96%"}, {"frequency_cm-1": 72, "symmetry": "Ag", "relative_intensity": null, "raman_active": true, "kinetic_energy": "Cs 97%"}, {"frequency_cm-1": 73, "symmetry": "Au", "relative_intensity": null, "raman_active": false, "kinetic_energy": "Cs 100%"}, {"frequency_cm-1": 76, "symmetry": "B2g", "relative_intensity": null, "raman_active": true, "kinetic_energy": "Cs 99%"}, {"frequency_cm-1": 93, "symmetry": "B1u (∥ c)", "relative_intensity": 11, "raman_active": false, "kinetic_energy": "Mn 39%, Cs 31%, S 30%"}, {"frequency_cm-1": 95, "symmetry": "B1g", "relative_intensity": null, "raman_active": true, "kinetic_energy": "S 96%"}, {"frequency_cm-1": 96, "symmetry": "B3u (∥ a)", "relative_intensity": 22, "raman_active": false, "kinetic_energy": "S 43%, Cs 37%, Mn 20%"}, {"frequency_cm-1": 109, "symmetry": "B2u (∥ b)", "relative_intensity": 16, "raman_active": false, "kinetic_energy": "Cs 41%, Mn 30%, S 29%"}, {"frequency_cm-1": 121, "symmetry": "B2g", "relative_intensity": null, "raman_active": true, "kinetic_energy": "Mn 75%, S 25%"}, {"frequency_cm-1": 128, "symmetry": "B3g", "relative_intensity": null, "raman_active": true, "kinetic_energy": "Mn 72%, S 27%"}, {"frequency_cm-1": 135, "symmetry": "B2u (∥ b)", "relative_intensity": 3, "raman_active": false, "kinetic_energy": "S 89%"}, {"frequency_cm-1": 139, "symmetry": "Ag", "relative_intensity": null, "raman_active": true, "kinetic_energy": "S 96%"}, {"frequency_cm-1": 155, "symmetry": "B3u (∥ a)", "relative_intensity": 1, "raman_active": false, "kinetic_energy": "S 76%, Mn 21%"}, {"frequency_cm-1": 164, "symmetry": "B1g", "relative_intensity": null, "raman_active": true, "kinetic_energy": "Mn 70%, S 28%"}, {"frequency_cm-1": 242, "symmetry": "B3g", "relative_intensity": null, "raman_active": true, "kinetic_energy": "S 72%, Mn 28%", "motion": "stretches Mn–S"}, {"frequency_cm-1": 243, "symmetry": "B2g", "relative_intensity": null, "raman_active": true, "kinetic_energy": "S 74%, Mn 25%", "motion": "stretches Mn–S"}, {"frequency_cm-1": 251, "symmetry": "Au", "relative_intensity": null, "raman_active": false, "kinetic_energy": "S 100%", "motion": "stretches Mn–S"}, {"frequency_cm-1": 253, "symmetry": "B1u (∥ c)", "relative_intensity": 100, "raman_active": false, "kinetic_energy": "S 53%, Mn 47%", "motion": "stretches Mn–S"}, {"frequency_cm-1": 275, "symmetry": "B3u (∥ a)", "relative_intensity": 43, "raman_active": false, "kinetic_energy": "S 61%, Mn 39%", "motion": "stretches Mn–S"}, {"frequency_cm-1": 279, "symmetry": "B2u (∥ b)", "relative_intensity": 44, "raman_active": false, "kinetic_energy": "S 62%, Mn 38%", "motion": "stretches Mn–S"}, {"frequency_cm-1": 288, "symmetry": "Ag", "relative_intensity": null, "raman_active": true, "kinetic_energy": "S 100%", "motion": "stretches Mn–S"}, {"frequency_cm-1": 301, "symmetry": "B1g", "relative_intensity": null, "raman_active": true, "kinetic_energy": "S 72%, Mn 28%", "motion": "stretches Mn–S"}]}, "ground_state": {"method": "r²SCAN+rVV10", "program": "dft", "energy_above_hull_meV_per_atom": 0, "magnetic_order": "antiferromagnetic"}, "notes_on_the_results": {"notes": ["The Born charges, as means over directions and each element's atoms, are 1.28 for Cs, 1.48 for Mn and −2.02 for S. A line's dipole needn't follow from the mean Born charges, since their principal values run from 1.05 to 2.27 for Mn and from −2.37 to −1.35 for S."]}, "run_times": {"this_property": ["r²SCAN+rVV10 finite-difference Γ-point phonons with their ground state (10 atoms, 48 k-points, spin-polarised): 1.9 min on 16 vCPUs (AMD EPYC).", "r²SCAN+rVV10 single point with Berry-phase polarisation, 11 runs (10 atoms, 5×5×5 k-mesh, spin-polarised): 9 to 41 s each on 16 vCPUs, summing to 3.9 min.", "HSE06 single point (10 atoms, 16 k-points, spin-polarised): 28 s on 16 vCPUs (AMD EPYC).", "HSE06 DFPT permittivity and Born charges with their ground state (10 atoms, 16 k-points, further k-points of its own for the field's response, spin-polarised): 2.1 min on 32 vCPUs (AMD EPYC).", "Together these used 2.8 vCPU-hours."]}}